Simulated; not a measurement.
{"formula": "Ce6CoBr10", "space_group": "P-1", "property": "electric field gradients and quadrupole couplings", "method": {"name": "r²SCAN+rVV10", "program": "dft", "known_error": "In our tests on 74 crystals, none a known magnet or with a U, 83 quadrupole couplings lay typically 10% from the measured ones, but small ones can be far off, and in four salts with nearly degenerate d orbitals Fe's Mössbauer splittings were mostly 1.6 to 3 times too large."}, "notes": ["The gradients are for atoms at rest. Vzz is the tensor's principal value of largest size. A coupling is the size of eQVzz/h, for the isotope's tabulated quadrupole moment Q (Stone, IAEA, INDC(NDS)-0833, 2021). A site's number counts its element's sites in the structure's order.", "Spin–orbit coupling is left out, which can move the gradients at and beside Ce. In our tests it moved some heavy elements' by next to nothing, and Bi's in Bi₂Se₃ by over half.", "The gradients are those of the magnetic state, whose order, uneven filling of the orbitals or slight distortion can give a site a gradient or an asymmetry that the structure's symmetry forbids. Where it makes a site's atoms differ, the largest is given. An NQR line leaves out the hyperfine field of that order, which would split it.", "The remaining notes are on the crystal's structure and ground state.", "r²SCAN leaves the 4f electron of trivalent Ce at the Fermi level, which can make an insulator a metal. A partly filled 4f shell has several states in r²SCAN, and a calculation can end in one that is up to 0.1 eV per atom above the lowest.", "Beside the open 4f shell of trivalent Ce, Eu or Yb, the gap in r²SCAN+rVV10 usually opens at the 4f levels, and was 4 to 8 times too narrow in our tests on five oxides.", "r²SCAN+rVV10 can choose the wrong magnetic order, or give one to a crystal that really has none."], "caution": "Some of these results are doubtful; see the notes after them.", "structure": {"cell": {"a": 7.644, "b": 9.095, "c": 9.572, "alpha": 111.99, "beta": 107.72, "gamma": 97.26}, "sites": [["Ce", "2i", 0.0149, 0.8823, 0.679], ["Ce", "2i", 0.117, 0.77, 0.0398], ["Ce", "2i", 0.3865, 0.2116, 0.1578], ["Co", "1a", 0, 0, 0], ["Br", "2i", 0.1006, 0.8324, 0.3689], ["Br", "2i", 0.1785, 0.6147, 0.7222], ["Br", "2i", 0.2635, 0.4711, 0.0722], ["Br", "2i", 0.3932, 0.2897, 0.486], ["Br", "2i", 0.4464, 0.0772, 0.8264]], "relaxed_in": "r²SCAN+rVV10", "starting_structure": "a guess, made by putting other elements into another crystal's structure, and relaxing or resizing it with learned potentials"}, "values": {"sites": {"Ce1": {"Vzz_1e21_V_per_m2": null}, "Ce2": {"Vzz_1e21_V_per_m2": null}, "Ce3": {"Vzz_1e21_V_per_m2": null}, "Co": {"Vzz_1e21_V_per_m2": 18.0, "asymmetry": 0.05, "isotope": "59Co", "quadrupole_coupling_size_MHz": 183, "highest_NQR_line_MHz": 39.2}, "Br1": {"Vzz_1e21_V_per_m2": 8.83, "asymmetry": 0.99, "isotope": "79Br", "quadrupole_coupling_size_MHz": 65.9, "highest_NQR_line_MHz": 38.0}, "Br2": {"Vzz_1e21_V_per_m2": 3.0, "asymmetry": 0.62, "Vzz_axis": "at 73° to its shortest bond (to Ce)", "isotope": "79Br", "quadrupole_coupling_size_MHz": 22.4, "highest_NQR_line_MHz": 11.9}, "Br3": {"Vzz_1e21_V_per_m2": -8.63, "asymmetry": 0.9, "Vzz_axis": "at 83° to its shortest bond (to Ce)", "isotope": "79Br", "quadrupole_coupling_size_MHz": 64.4, "highest_NQR_line_MHz": 36.3}, "Br4": {"Vzz_1e21_V_per_m2": -4.44, "asymmetry": 0.09, "Vzz_axis": "at 85° to its shortest bond (to Ce)", "isotope": "79Br", "quadrupole_coupling_size_MHz": 33.1, "highest_NQR_line_MHz": 16.6}, "Br5": {"Vzz_1e21_V_per_m2": 5.07, "asymmetry": 0.58, "Vzz_axis": "towards a neighbouring Ce", "isotope": "79Br", "quadrupole_coupling_size_MHz": 37.8, "highest_NQR_line_MHz": 19.9}}}, "ground_state": {"method": "r²SCAN+rVV10", "program": "dft", "energy_above_hull_meV_per_atom": 14, "magnetic_order": "ferrimagnetic", "kind_of_order_is_decided_in_this_method": false}, "notes_on_the_results": {"notes": ["In 10²¹ V/m², Vzz comes out as −7.29 (asymmetry 0.81) at Ce1, −3.51 (asymmetry 0.88) at Ce2 and −8.95 (asymmetry 0.63) at Ce3. That isn't given as a value, since the f shell may be partly filled, and this calculation can't be relied on for which of its orbitals are filled.", "By Löwdin's projections, Br1's p orbital along the axis of Vzz holds 1.73 electrons, and the two across it 1.83 each on average; Br3's p orbital along the axis of Vzz holds 1.86 electrons, and the two across it 1.76 each on average; Br5's p orbital along the axis of Vzz holds 1.74 electrons, and the two across it 1.81 each on average. These counts move charge from anions to cations, so they compare only between sites with like neighbours, and to about 0.03 electron. In our tests an imbalance of under 0.2 electron followed the gradient poorly.", "Where the asymmetry is near 1, Vzz's sign and axis say little.", "The remaining notes are on the crystal's structure and ground state.", "One compound that might be among its lowest competing phases, Ce₇CoBr₁₂ (from Alexandria, space group R-3, with 20 atoms in its primitive cell), went uncalculated, so the energy above the hull may be too low.", "The magnetic order is undecided, since the lowest states are too close to rank with confidence."]}, "run_times": {"this_property": ["r²SCAN+rVV10 single point with electric field gradients (17 atoms, 80 k-points, spin-polarised): 21 min on 16 vCPUs (Intel Xeon).", "r²SCAN+rVV10 single point (17 atoms, 80 k-points, spin-polarised): 20 min on 16 vCPUs (Intel Xeon).", "Together these used 11 vCPU-hours."]}}